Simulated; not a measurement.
{"formula": "Y3O4Cl", "space_group": "Cmcm", "property": "lattice thermal conductivity", "of": {"temperature_K": 300}, "method": {"name": "the phonons' Boltzmann equation with three-phonon, four-phonon and isotope scattering, and wave-like tunnelling between branches, on forces from r²SCAN", "program": "The DFT code, phono3py 4.13 and FourPhonon 1.3, with our own scripts for the force constants", "known_error": "In our test of r²SCAN near 300 K on 44 crystals that are bonded in three dimensions, it lay typically 13% above single crystals' measured values and 50% above polycrystals', and one in ten was off by a factor of 2."}, "notes": ["The crystal is taken as perfectly ordered, and any mixing of its elements on one kind of site, as in a solid solution, would usually lower the conductivity, and greatly if their masses differ widely.", "The conductivity is a mean over directions, for the perfect lattice as it is at 0 K, whether or not that survives to this temperature.", "The force constants were fitted to the forces in 86 randomly displaced supercells, with Born charges found by perturbation theory with r²SCAN.", "The strongest bonds set the cubic forces' share, which says little of a loosely held atom.", "The carriers' medians are weighted by the heat that each mode carries, and that of the free path needn't be the product of the other two. These medians follow whichever modes still carry the heat, so more scattering can raise them.", "Branches are counted from the lowest at each wavevector.", "The phonons' mesh has 550 wavevectors, and a listed mode's share of the heat is that of all its equivalent wavevectors together. The modes nearest Γ also stand for the longer waves that the mesh misses, so their shares, and those of the lowest frequencies, depend on the mesh.", "Tunnelling between branches is in the conductivity, and is left out of the shares of the heat and of the medians.", "An element's sites are numbered in the order in which the structure lists them.", "Wavevectors q are in the reciprocal axes of the conventional cell. After ≡ comes the shortest equivalent one.", "The remaining notes are on the crystal's structure and ground state.", "The gap in r²SCAN is typically 20 to 30% too narrow, by our tests."], "caution": "Some of these results are doubtful; see the notes after them.", "structure": {"cell": {"a": 4.025, "b": 11.62, "c": 11.602}, "sites": [["Y", "4c", 0, 0.3763, 0.25], ["Y", "8f", 0, 0.3204, 0.6013], ["O", "4c", 0, 0.5611, 0.25], ["O", "4c", 0, 0.8022, 0.25], ["O", "8f", 0, 0.267, 0.0886], ["Cl", "4a", 0, 0, 0]], "relaxed_in": "r²SCAN", "starting_structure": "a calculated one from the Materials Cloud three-dimensional crystals database, as copied in the data set Massive Atomic Diversity"}, "values": {"conductivity_W_per_m_K": 4.4, "conductivity_by_axis_W_per_m_K": null, "isotopically_pure_conductivity_W_per_m_K": 4.5, "conductivity_in_100_nm_grains_W_per_m_K": 3.6, "frequency_below_which_heat_is_carried_in_100_nm_grains_cm-1": {"50%": 127, "90%": 377}, "percent_of_heat_by_the_lowest_three_branches_in_100_nm_grains": 28, "lattice_thermal_diffusivity_mm2_per_s": 2.2, "isochoric_heat_capacity_MJ_per_m3_K": 2.01, "heat_carriers": {"median_free_path_nm": 6.6, "median_speed_km_per_s": 2.7, "median_lifetime_ps": 2.7, "percent_of_heat_capacity_that_carries_half_the_heat": 4.4}, "frequency_below_which_heat_is_carried_cm-1": {"50%": 98, "90%": 333}, "percent_of_heat_by_frequency_cm-1": {"0 to 50": 33, "50 to 100": 17, "100 to 150": 12, "150 to 200": 11, "200 to 250": 11, "250 to 300": 5, "300 to 350": 2, "350 to 400": 2, "400 to 450": 4, "over 450": 4}, "percent_of_heat_by_branch": {"1": 14, "2": 17, "3": 10, "4": 2, "5": 2, "6": 4, "7 to 48": 52}, "modes_that_carry_the_most_heat": [{"branch": 2, "at": "q = (0, 1/5, 1/5)", "equivalent_wavevectors": 4, "frequency_cm-1": 30, "speed_km_per_s": 3.6, "lifetime_ps": 58, "percent_of_heat": 3.1}, {"branch": 2, "at": "q = (1/11, 0, 0)", "equivalent_wavevectors": 2, "frequency_cm-1": 30, "speed_km_per_s": 3.8, "lifetime_ps": 53, "percent_of_heat": 2.4}, {"branch": 3, "at": "q = (0, 0, 1/5)", "equivalent_wavevectors": 2, "frequency_cm-1": 38, "speed_km_per_s": 5.9, "lifetime_ps": 31, "percent_of_heat": 2.4}, {"branch": 2, "at": "q = (0, 0, 1/5)", "equivalent_wavevectors": 2, "frequency_cm-1": 23, "speed_km_per_s": 3.9, "lifetime_ps": 68, "percent_of_heat": 2.3}, {"branch": 1, "at": "q = (1/11, 1/5, 0)", "equivalent_wavevectors": 4, "frequency_cm-1": 32, "speed_km_per_s": 3.9, "lifetime_ps": 30, "percent_of_heat": 2.2}, {"branch": 3, "at": "q = (0, 1/5, 0)", "equivalent_wavevectors": 2, "frequency_cm-1": 38, "speed_km_per_s": 6.5, "lifetime_ps": 21, "percent_of_heat": 1.9}, {"branch": 2, "at": "q = (1/11, 1/5, 0)", "equivalent_wavevectors": 4, "frequency_cm-1": 33, "speed_km_per_s": 3.6, "lifetime_ps": 28, "percent_of_heat": 1.7}, {"branch": 1, "at": "q = (1/11, 1/5, 1/5)", "equivalent_wavevectors": 8, "frequency_cm-1": 35, "speed_km_per_s": 3.9, "lifetime_ps": 12, "percent_of_heat": 1.5}], "heat_capacity_weighted_anharmonic_linewidth_percent_of_frequency": 2.7, "cubic_forces_at_classical_thermal_displacements_percent_of_harmonic": 14, "four_phonon_percent_of_heat_carrying_phonons_scattering": 15, "tunnelling_percent_of_conductivity": 8}, "ground_state": {"method": "r²SCAN", "program": "dft", "energy_above_hull_meV_per_atom": 13, "magnetic_order": "none"}, "notes_on_the_results": {"notes": ["The values by direction aren't settled, since the mesh of phonons is too coarse for them.", "The conductivity would be 24% higher without four-phonon scattering, and 3% lower in the relaxation-time approximation.", "Our own correction for the longest sound waves, which phono3py's mesh samples poorly, gives 8% of the conductivity.", "The grains' walls are taken to scatter every phonon. The conductivity in grains includes 0.37 W/(m K) of tunnelling, which was calculated again with the walls' scattering added to the modes' widths.", "Tunnelling isn't calculated again for the mean values without four-phonon scattering and with one isotope of each element, but is held at 0.36 W/(m K).", "By the fitted force constants, the lowest optical mode at Γ is 48 cm⁻¹, with 56% of its kinetic energy on Cl and 35% on Y (21% on Y2 and 14% on Y1); and the lowest mode of the waves that double the cell, at the zone-boundary point q = (1, 0, 0) ≡ (0, 1, 0), is 18 cm⁻¹, moving the atoms mostly along a, with 85% of its kinetic energy on Y (54% on Y2 and 31% on Y1) and 15% on O. Under 40 cm⁻¹ the fit can be off by tens of cm⁻¹, and can hide a weak instability. A mode can be low because its atoms are heavy, so these shares needn't show which atom is held most loosely.", "A separate calculation of its harmonic spectrum, by frozen waves, found no imaginary mode at its own wavevectors."]}, "run_times": {"this_property": ["Drawing of randomly displaced supercells: 1 s on 4 vCPUs (AMD EPYC).", "r²SCAN single point, 54 runs: from 7 s (48 atoms, 2×2×2 k-mesh) to 23 s (80 atoms, 2×2×2 k-mesh) on 16 vCPUs (AMD EPYC), summing to 10 min.", "r²SCAN single point, 36 runs: from 8 s (64 atoms, 2 k-points) to 28 s (80 atoms, 2 k-points) on 4 vCPUs (AMD EPYC), summing to 11 min.", "r²SCAN DFPT permittivity and Born charges with their ground state (16 atoms, 40 k-points, further k-points of its own for the field's response): 23 s on 4 vCPUs (Intel Xeon 6975P-C).", "phono3py and FourPhonon, phonon Boltzmann transport with three-phonon scattering and randomly sampled four-phonon processes, after a fit of force constants to given forces (16 atoms, 550 three-phonon q-points): 3.8 min on 16 vCPUs (Intel Xeon).", "Together these used 4.5 vCPU-hours."]}}